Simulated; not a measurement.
{"formula": "CrAs", "space_group": "P6_3/mmc", "property": "Bader charges", "method": {"name": "r²SCAN, with Bader's analysis of the density", "program": "our DFT code", "known_error": "In our tests on over 100 crystals, our DFT code's and VASP's mean charges of an element differed by 0.01 e in the median, and by about 0.3 e at most, in perchlorates, where our DFT code's match a calculation with all the electrons."}, "notes": ["A Bader charge is not an oxidation state: in a salt it's usually smaller, and in an alloy it also counts how the atoms share the space.", "Our own script averages the atoms' charges, and gives any maximum of the density on a bond between two like atoms of a non-metal or metalloid to those atoms.", "Electrons between the atoms, as in an electride, count as an atom's unless the density has a maximum there.", "The remaining notes are on the crystal's structure and ground state.", "r²SCAN can give a metal moments that are too large, or that the real one lacks, and can choose the wrong order.", "r²SCAN's large moments on Cr made several metals' volumes over 5% too large in our tests."], "values": {"mean_charges_e": {"Cr": 0.98, "As": -0.98}, "mean_basin_volumes_Å3": {"Cr": 11.0, "As": 22.4}}, "structure": {"cell": {"a": 3.757, "c": 5.467}, "sites": [["Cr", "2a", 0, 0, 0], ["As", "2c", "1/3", "2/3", 0.25]], "relaxed_in": "r²SCAN", "starting_structure": "a calculated one from the Materials Project"}, "ground_state": {"method": "r²SCAN", "program": "our DFT code", "energy_above_hull_meV_per_atom": 0, "magnetic_order": "antiferromagnetic"}, "run_times": {"this_property": ["Our DFT code, r²SCAN single point with Bader charges (4 atoms, 3,600 k-points, spin-polarised): 22 s on 16 vCPUs (AMD EPYC)."]}}